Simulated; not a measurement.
{"formula": "Ba8Ca2Mg", "space_group": "C2/m", "property": "a calculation that gave no result", "of": {"calculation": "a calculation of field gradients", "settings": {"element": "Mg", "spin_orbit": false}}, "method": {"name": "a calculation of field gradients, for the crystal as relaxed in r²SCAN", "program": "dft"}, "caution": "The crystal's structure or ground state is in some doubt; see the notes after the results.", "structure": {"cell": {"a": 23.314, "b": 6.865, "c": 7.872, "beta": 87.55}, "sites": [["Ba", "4i", 0.0819, 0, 0.3982], ["Ba", "4i", 0.1605, 0, 0.8952], ["Ba", "4i", 0.2622, 0, 0.3373], ["Ba", "4i", 0.4597, 0, 0.2421], ["Ca", "4i", 0.3475, 0, 0.8061], ["Mg", "2a", 0, 0, 0]], "relaxed_in": "r²SCAN", "starting_structure": "a calculated one from the Alexandria database"}, "ground_state": {"method": "r²SCAN", "program": "dft", "energy_above_hull_meV_per_atom": 31, "magnetic_order": "ferromagnetic", "kind_of_order_is_decided_in_this_method": false}, "notes_on_the_results": {"notes": ["The electrons settled in another state when they were calculated again.", "The remaining notes are on the crystal's structure and ground state.", "The crystal's relaxation moved far from the starting structure.", "Another structure of this formula, one from Alexandria in space group C2/m too but with its atoms arranged differently, lies 8 meV per atom below the crystal.", "The magnetic order is undecided, since a rougher run with opposed spins, which are slight within the atomic spheres, ended near or below parallel spins and wasn't followed up. DFT often gives a metal weak moments that the real one lacks, so this one's may not be real."]}, "run_times": {"this_calculation": ["r²SCAN single point with electric field gradients, 2 runs (11 atoms, 288 k-points, spin-polarised): 20 to 24 min each on 16 vCPUs (AMD EPYC)."]}}